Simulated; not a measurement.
{"formula": "HfTiMn2", "space_group": "P4/mmm", "property": "plasma frequency and Fermi velocity", "method": {"name": "r²SCAN", "program": "The DFT code and BoltzTraP2 26.3.1", "known_error": "In our tests on 28 metals, its plasma frequencies missed the measured ones by 13% in the median and were mostly too high, most of all in the magnets Fe and FeSn, at 1.7 and 2.6 times the measured."}, "notes": ["BoltzTraP2 interpolated the bands from 288 irreducible k-points. The sums over the Fermi surface are at 300 K, without spin–orbit coupling. The plasma frequency is Drude's, unscreened. All electrons are taken to have one mean free path λ, which isn't calculated. Correlations that make electrons heavier are left out.", "These are the figures of the magnetic order that is given, and can change much with that order.", "The remaining notes are on the crystal's structure and ground state.", "r²SCAN can give a metal moments that are too large, or that the real one lacks, and can choose the wrong order.", "r²SCAN's large moments on Mn made several metals' volumes over 5% too large in our tests."], "values": {"plasma_frequency_eV": 5.57, "rms_fermi_velocity_1e5_m_per_s": 4.17, "resistivity_times_mean_free_path_1e-16_ohm_m2": 7.34, "lowest_plasma_frequency_eV": 5.48, "highest_plasma_frequency_eV": 5.62, "resistivity_times_mean_free_path_along_best_axis_1e-16_ohm_m2": 6.91, "resistivity_times_mean_free_path_along_worst_axis_1e-16_ohm_m2": 8.37, "spin_polarisation_of_current_percent": 25}, "structure": {"cell": {"a": 3.193, "c": 6.416}, "sites": [["Hf", "1a", 0, 0, 0], ["Ti", "1b", 0, 0, 0.5], ["Mn", "2h", 0.5, 0.5, 0.2771]], "relaxed_in": "r²SCAN", "starting_structure": "a calculated one from the Alexandria database"}, "ground_state": {"method": "r²SCAN", "program": "dft", "energy_above_hull_meV_per_atom": 78, "magnetic_order": "ferrimagnetic"}, "notes_on_the_results": {"notes": ["The plasma frequency is 5.62 eV in the ab plane and 5.48 along c, with a root mean square of 5.57.", "The resistivity times λ is 6.91 × 10⁻¹⁶ Ω m² in the ab plane and 8.37 along c, with a harmonic mean of 7.34.", "The mean plasma frequency is 4.40 eV for the majority spin and 3.42 eV for the minority spin, which add in squares. In these sums the two spins have 0.31 and 0.81 states per eV and atom, with root-mean-square velocities of 6.27 and 3.01 × 10⁵ m/s. With one relaxation time, the current's spin polarisation is 25%, in favour of the majority spin."]}, "run_times": {"this_property": ["r²SCAN single point with band energies, 3 runs (4 atoms, 3,468 k-points, spin-polarised): from 17 s (bands at 288 k-points) to 20 s (bands at 108 k-points) on 16 vCPUs, summing to 54 s.", "BoltzTraP2, band interpolation and Boltzmann transport, 2 runs (4 atoms, 11 bands): 23 s (288 irreducible k-points) and 24 s (108 irreducible k-points) on 4 vCPUs (AMD EPYC).", "Together these used 18 vCPU-minutes."]}}